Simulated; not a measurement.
{"material": "amorphous SiO₂/largely crystalline HfO₂ with an oxide layer of 75% Mo and 25% Tc", "family": "dipole layers between amorphous silica and largely crystalline hafnia", "design": {"dopant": "Tc", "codopant": "Mo", "share": 75}, "added_cations_1e14_per_cm2": {"Mo": 5.44, "Tc": 1.81}, "method": "Learned potentials made this structure. NEP89 quenched the two films, and PET-MAD relaxed them, and then, with every mass set to 25 u, melted the middle of the stack at 5000 K, held it at 3200 K for 4.5 ps, cooled it to 1400 K in 9 ps and then to 100 K, and relaxed it. r²SCAN at 500 eV (PAW, Γ point, dipole correction) then relaxed it for up to 12 steps, towards 0.12 eV/Å. Atoms tagged 0 stayed where the potentials put them, and those tagged 2 moved as one body. The undoped stacks' and crystalline oxides' values were calculated beforehand in the DFT code, with the same PAW files. A threshold shift is the vacuum step of a blank, which is the same stack with a layer of HfO₂, less this stack's. In trials with Tc alone, no chain of bonds joined the silica to the hafnia in 8 of 11 cells. The shift of such a cell is that of two separate faces with the oxide between them, and not of a bonded gate stack.", "check_against_measurements": "This method missed its check: for six elements, differences between mean shifts were 0.32 V off, where 0.25 was allowed and predicting no change gives 0.44. That supports a large change's direction, and not its size. The other quantities are unchecked. No measured shift was compared for Mo. No measured shift was compared for Tc.", "limits": "There is no silicon channel, gate metal or fixed charge, and the layer was put at the interface by hand. The potentials have no explicit long-range electrostatics. PET-MAD's energies favour large dipoles more than r²SCAN's do, so it probably exaggerates differences between layers. The slab's free faces can set its gap. The melt's height is fixed by an assumed volume for each oxide, which the added thickness mostly repeats.", "note": "This is one small glass. Its step scatters from glass to glass by 0.6 to 1.2 V, depending on the layer, so only the mean of many is a prediction. A state's shares are as the DFT code divides it among the atoms, and another division would give other shares.", "zero_of_the_shifts": "The blank only adds HfO₂ to HfO₂, which should shift nothing, yet its vacuum step lies 0.26 ± 0.05 V from that of the stack with no layer, for an unknown cause. So the zero of these shifts is unsure by about that much, and those from the blank were mostly more negative than the measured ones.", "r2SCAN": {"vacuum_step_hafnia_less_silica_eV": -0.956, "slab_gap_eV": 1.988, "highest_filled_state_shares": {"O": 0.95, "Si": 0.0, "Hf": 0.05, "Tc": 0.0, "Mo": 0.0}, "lowest_empty_state_shares": {"O": 0.38, "Si": 0.02, "Hf": 0.0, "Tc": 0.04, "Mo": 0.56}, "threshold_shift_V": -0.885, "largest_force_left_eV_per_angstrom": 0.423, "dopants": {"Mo": {"effective_coordination_number": 3.88, "oxygen_bond_angstrom": 1.78, "share_of_its_oxygens_on_Si": 0.24, "share_of_its_oxygens_on_Hf": 0.4}, "Tc": {"effective_coordination_number": 3.82, "oxygen_bond_angstrom": 1.709, "share_of_its_oxygens_on_Si": 0.0, "share_of_its_oxygens_on_Hf": 0.25}}, "Si_O_Si_bridges": 45, "oxygens_on_one_Si": 6, "O_O_bonds": 0}, "structure_from_the_learned_potentials": {"cell_angstrom": [10.5, 10.5, 32.0], "elements": "O Si O Si O O Si Si O Si O Si O O O O Si O O O O Si Si O O O Si O O O O O Si O O O O Si O O O O Si O O Si Si Si O O O Si O O Si O O O O O O Si Si O O O O O Si Si Si Si O Hf O O Hf O O O Hf Hf O O O Hf O Hf O Hf O O Hf O O O O Hf O O O O O Hf Hf O O Hf Hf O O Hf Hf O Hf O O Hf O O O O O O O O Hf O Hf O Hf O O O O O O Hf O O O Hf Hf Hf O O Tc O O O O Mo O O O O Mo O O Mo O O Mo Tc O O Mo O O O O O O Mo O O O", "tags": "001110000111110001010111100110010101011101101011111100110110000000000011112222222112121111212222121111112121222222222121111222211122121211112111111111111111111111111111111111111", "positions_angstrom": [[10.264, 2.8, 5.767], [2.263, 7.018, 7.312], [8.337, 0.744, 16.948], [6.877, 1.984, 13.782], [4.098, 8.14, 10.862], [3.798, 2.827, 8.556], [10.419, 5.594, 7.807], [8.931, 3.667, 6.276], [3.517, 6.931, 6.308], [5.229, 8.708, 11.872], [4.559, 1.224, 10.433], [3.742, 2.58, 10.134], [6.878, 3.339, 14.7], [6.148, 9.811, 11.14], [2.628, 7.058, 8.892], [5.298, 7.05, 8.132], [6.586, 6.3, 8.724], [8.901, 0.616, 11.888], [7.691, 7.498, 8.79], [8.65, 6.691, 11.05], [1.378, 5.684, 7.128], [10.375, 0.624, 12.535], [4.125, 0.39, 13.755], [7.152, 1.389, 9.962], [3.677, 0.173, 15.284], [4.754, 1.205, 6.615], [3.985, 2.627, 6.952], [7.312, 2.53, 12.319], [0.489, 2.121, 12.74], [5.816, 10.239, 8.586], [1.142, 0.468, 6.397], [4.508, 9.441, 13.125], [9.658, 3.0, 8.837], [2.53, 3.801, 12.9], [2.437, 2.69, 6.404], [4.557, 5.418, 13.151], [10.167, 6.987, 8.584], [7.144, 6.33, 11.595], [4.352, 3.832, 10.984], [5.393, 1.392, 13.7], [7.506, 3.908, 5.49], [1.431, 8.119, 10.826], [5.885, 0.416, 10.02], [3.308, 9.922, 7.707], [7.142, 5.266, 12.831], [5.055, 7.336, 6.545], [0.606, 9.383, 10.251], [9.045, 7.503, 9.671], [6.374, 5.786, 10.255], [9.235, 2.682, 10.342], [9.543, 8.96, 10.123], [3.544, 4.758, 12.061], [1.452, 8.335, 6.803], [1.031, 9.946, 8.804], [2.767, 7.308, 10.467], [2.253, 2.371, 10.738], [5.306, 8.948, 6.321], [2.756, 5.923, 11.292], [6.306, 7.566, 12.24], [5.923, 6.235, 5.68], [10.247, 4.506, 8.989], [1.723, 9.815, 7.382], [6.281, 4.722, 6.251], [6.855, 5.044, 7.74], [4.933, 3.802, 6.323], [8.547, 2.899, 7.659], [9.44, 5.187, 6.586], [0.447, 2.175, 8.252], [0.943, 2.064, 6.682], [4.836, 10.209, 7.28], [2.039, 2.347, 12.359], [8.146, 1.815, 11.139], [3.275, 3.732, 18.05], [0.74, 9.389, 21.302], [0.693, 6.439, 26.447], [0.688, 8.881, 26.509], [9.442, 2.493, 26.086], [2.439, 6.488, 24.488], [4.188, 6.438, 26.445], [2.44, 1.241, 24.504], [2.439, 7.734, 26.077], [4.312, 4.07, 21.236], [2.381, 0.205, 21.01], [9.439, 9.213, 24.695], [4.122, 5.306, 22.856], [5.942, 2.493, 26.086], [5.958, 5.435, 20.907], [6.027, 1.462, 22.402], [1.93, 5.033, 16.102], [2.453, 6.739, 22.373], [5.936, 6.492, 24.488], [2.292, 2.285, 15.934], [0.692, 5.076, 24.97], [2.44, 3.959, 24.689], [7.69, 8.881, 26.51], [0.69, 3.638, 26.505], [7.671, 2.699, 22.614], [9.44, 7.737, 26.079], [4.928, 8.163, 19.893], [3.143, 5.749, 20.542], [7.604, 7.856, 22.225], [4.253, 2.61, 22.673], [6.381, 6.14, 15.326], [9.3, 6.857, 22.397], [4.19, 10.328, 24.986], [0.585, 0.067, 22.902], [9.442, 6.489, 24.492], [0.549, 4.055, 21.097], [7.691, 10.329, 24.989], [5.941, 3.964, 24.691], [7.691, 1.196, 26.463], [2.44, 2.491, 26.087], [0.69, 10.328, 24.987], [9.444, 3.959, 24.687], [7.693, 5.075, 24.968], [0.693, 1.194, 26.463], [4.188, 8.879, 26.507], [9.358, 1.426, 22.331], [4.191, 1.193, 26.462], [4.268, 7.877, 22.539], [4.301, 0.074, 22.856], [9.353, 5.404, 21.067], [2.466, 3.18, 20.957], [5.941, 9.217, 24.699], [7.694, 3.638, 26.501], [5.94, 1.245, 24.504], [5.939, 7.735, 26.077], [8.772, 8.892, 15.686], [9.641, 0.791, 18.543], [5.953, 2.884, 20.784], [4.19, 5.075, 24.97], [2.439, 9.214, 24.696], [7.633, 5.358, 22.883], [9.441, 1.24, 24.506], [0.645, 7.867, 22.697], [7.688, 6.441, 26.441], [2.643, 0.048, 17.97], [2.425, 1.661, 22.422], [0.958, 5.302, 22.669], [2.348, 8.192, 20.857], [4.189, 3.636, 26.503], [7.681, 4.115, 21.103], [3.977, 9.397, 21.21], [6.016, 6.748, 22.42], [5.421, 2.197, 18.095], [10.337, 10.398, 13.968], [6.039, 0.87, 18.897], [9.936, 0.312, 20.566], [2.921, 1.141, 12.983], [2.714, 7.449, 18.115], [7.722, 1.087, 19.335], [9.249, 7.928, 18.842], [5.815, 10.096, 17.861], [9.825, 7.966, 20.595], [8.095, 4.184, 18.921], [7.865, 0.864, 14.379], [3.91, 6.818, 19.119], [0.238, 0.568, 16.472], [0.627, 2.567, 22.61], [2.114, 0.0, 16.353], [7.616, 8.338, 18.831], [9.605, 4.334, 16.426], [9.132, 0.01, 15.482], [3.011, 3.796, 16.389], [4.918, 5.87, 18.142], [0.644, 4.774, 19.169], [9.694, 4.298, 18.115], [1.766, 8.901, 15.993], [0.819, 10.464, 11.414], [7.663, 0.207, 22.786], [10.24, 9.32, 18.266], [9.389, 2.888, 20.85], [4.52, 4.122, 15.438], [5.969, 4.915, 14.295], [9.492, 6.421, 18.006], [10.363, 2.544, 18.287], [5.309, 0.397, 20.504]]}, "structure_after_r2SCAN": {"cell_angstrom": [10.5, 10.5, 32.0], "elements": "O Si O Si O O Si Si O Si O Si O O O O Si O O O O Si Si O O O Si O O O O O Si O O O O Si O O O O Si O O Si Si Si O O O Si O O Si O O O O O O Si Si O O O O O Si Si Si Si O Hf O O Hf O O O Hf Hf O O O Hf O Hf O Hf O O Hf O O O O Hf O O O O O Hf Hf O O Hf Hf O O Hf Hf O Hf O O Hf O O O O O O O O Hf O Hf O Hf O O O O O O Hf O O O Hf Hf Hf O O Tc O O O O Mo O O O O Mo O O Mo O O Mo Tc O O Mo O O O O O O Mo O O O", "tags": "001110000111110001010111100110010101011101101011111100110110000000000011112222222112121111212222121111112121222222222121111222211122121211112111111111111111111111111111111111111", "positions_angstrom": [[10.264, 2.8, 5.767], [2.263, 7.018, 7.312], [8.391, 0.578, 17.138], [6.944, 1.968, 13.826], [4.086, 8.084, 10.894], [3.798, 2.827, 8.556], [10.419, 5.594, 7.807], [8.931, 3.667, 6.276], [3.517, 6.931, 6.308], [5.223, 8.669, 11.886], [4.637, 1.251, 10.434], [3.783, 2.576, 10.128], [6.866, 3.354, 14.706], [6.128, 9.758, 11.127], [2.628, 7.058, 8.892], [5.298, 7.05, 8.132], [6.586, 6.3, 8.724], [8.961, 0.594, 11.97], [7.691, 7.498, 8.79], [8.662, 6.688, 11.042], [1.378, 5.684, 7.128], [10.442, 0.601, 12.615], [4.179, 0.365, 13.761], [7.241, 1.295, 10.007], [3.7, 0.213, 15.279], [4.754, 1.205, 6.615], [3.985, 2.627, 6.952], [7.377, 2.502, 12.355], [0.557, 2.106, 12.74], [5.816, 10.239, 8.586], [1.142, 0.468, 6.397], [4.526, 9.398, 13.149], [9.658, 3.0, 8.837], [2.607, 3.755, 12.879], [2.437, 2.69, 6.404], [4.573, 5.462, 13.071], [10.167, 6.987, 8.584], [7.162, 6.32, 11.592], [4.382, 3.848, 10.948], [5.495, 1.307, 13.706], [7.506, 3.908, 5.49], [1.417, 8.103, 10.818], [5.927, 0.39, 10.029], [3.308, 9.922, 7.707], [7.161, 5.242, 12.81], [5.055, 7.336, 6.545], [0.608, 9.385, 10.259], [9.049, 7.509, 9.668], [6.383, 5.783, 10.252], [9.266, 2.66, 10.349], [9.544, 8.967, 10.119], [3.558, 4.756, 12.021], [1.452, 8.335, 6.803], [1.031, 9.946, 8.804], [2.748, 7.283, 10.471], [2.295, 2.346, 10.718], [5.306, 8.948, 6.321], [2.707, 5.878, 11.259], [6.32, 7.544, 12.248], [5.923, 6.235, 5.68], [10.247, 4.506, 8.989], [1.723, 9.815, 7.382], [6.281, 4.722, 6.251], [6.855, 5.044, 7.74], [4.933, 3.802, 6.323], [8.547, 2.899, 7.659], [9.44, 5.187, 6.586], [0.447, 2.175, 8.252], [0.943, 2.064, 6.682], [4.836, 10.209, 7.28], [2.099, 2.304, 12.339], [8.215, 1.773, 11.182], [2.866, 4.011, 17.552], [0.87, 9.548, 21.66], [0.869, 6.567, 26.856], [0.864, 9.009, 26.917], [9.618, 2.621, 26.494], [2.614, 6.616, 24.897], [4.364, 6.566, 26.854], [2.616, 1.369, 24.913], [2.614, 7.862, 26.486], [4.468, 4.195, 21.658], [2.532, 0.332, 21.351], [9.615, 9.341, 25.104], [4.306, 5.445, 23.272], [6.117, 2.621, 26.495], [6.12, 5.535, 21.319], [6.191, 1.551, 22.816], [1.771, 5.059, 15.324], [2.603, 6.898, 22.802], [6.112, 6.62, 24.896], [2.109, 2.268, 15.579], [0.868, 5.203, 25.379], [2.615, 4.087, 25.097], [7.866, 9.009, 26.919], [0.866, 3.765, 26.913], [7.833, 2.806, 22.992], [9.615, 7.865, 26.487], [4.756, 8.396, 19.921], [3.171, 5.84, 21.033], [7.786, 7.948, 22.591], [4.432, 2.745, 23.086], [6.28, 6.125, 15.304], [9.485, 6.956, 22.808], [4.366, 10.455, 25.395], [0.764, 0.193, 23.275], [9.618, 6.617, 24.9], [0.74, 4.154, 21.555], [7.867, 10.457, 25.397], [6.117, 4.091, 25.1], [7.867, 1.323, 26.872], [2.616, 2.618, 26.495], [0.866, 10.455, 25.396], [9.619, 4.087, 25.095], [7.869, 5.203, 25.376], [0.869, 1.322, 26.872], [4.364, 9.007, 26.915], [9.518, 1.543, 22.718], [4.367, 1.321, 26.87], [4.489, 7.992, 22.776], [4.422, 0.196, 23.229], [9.556, 5.501, 21.484], [2.65, 3.264, 21.361], [6.117, 9.345, 25.107], [7.869, 3.766, 26.91], [6.116, 1.373, 24.913], [6.115, 7.863, 26.486], [8.916, 8.875, 15.712], [9.583, 0.641, 18.821], [6.111, 2.961, 21.177], [4.365, 5.203, 25.378], [2.615, 9.342, 25.104], [7.824, 5.465, 23.285], [9.617, 1.368, 24.914], [0.798, 8.022, 23.09], [7.864, 6.568, 26.85], [2.79, 0.315, 17.966], [2.619, 1.75, 22.819], [1.118, 5.444, 23.111], [2.464, 8.31, 21.241], [4.365, 3.764, 26.911], [7.864, 4.232, 21.495], [4.119, 9.522, 21.499], [6.202, 6.836, 22.84], [5.153, 2.6, 18.752], [10.445, 10.447, 14.077], [6.029, 1.301, 19.34], [9.946, 0.388, 20.939], [3.016, 1.112, 12.925], [2.349, 7.296, 18.542], [7.75, 1.535, 19.462], [9.644, 8.107, 19.199], [5.79, 10.602, 18.222], [10.005, 8.029, 20.98], [8.204, 4.324, 19.346], [7.97, 0.945, 14.518], [3.694, 6.924, 19.502], [0.271, 0.508, 16.644], [0.813, 2.676, 23.019], [2.174, 0.066, 16.415], [8.217, 9.08, 19.056], [9.837, 4.487, 16.894], [9.203, 0.016, 15.616], [2.766, 3.853, 15.895], [4.674, 5.864, 18.613], [0.775, 4.721, 19.551], [9.825, 4.239, 18.564], [1.941, 8.916, 16.247], [0.838, 10.432, 11.45], [7.827, 0.321, 23.205], [10.827, 9.41, 18.762], [9.583, 3.011, 21.261], [4.426, 4.034, 15.217], [5.95, 4.903, 14.239], [9.554, 6.553, 18.466], [10.246, 2.428, 18.61], [5.541, 0.491, 20.916]]}, "run_times": ["melt and quench of 2 cells with the learned potential PET-MAD, 64 runs (177 atoms): 2,484 to 8,202 s each on 4 vCPUs (AMD EPYC, Intel Xeon).", "r²SCAN relaxation, 128 runs (177 atoms): 149 to 1,150 s each on 16 vCPUs (AMD EPYC, Intel Xeon).", "HSE06 single point, 4 runs (177 atoms): 838 to 1,922 s each on 16 vCPUs (AMD EPYC, Intel Xeon)."]}